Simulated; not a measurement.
{"formula": "BiRh2O5", "space_group": "Pnma", "property": "optical response and colour of a metal", "method": {"name": "r²SCAN", "program": "dft", "known_error": "In our tests on 21 metals, its reflectance near 633 nm missed the measured one by 4 percentage points in the median, but by 19 to 28 in copper, TiN and AuAl₂, and in an earlier test by 38 in VN."}, "notes": ["The spectrum is that of independent particles, without local fields or spin–orbit coupling. The free electrons' damping isn't calculated, but taken as 0.1 eV. The transitions between bands are smeared by 0.1 eV, and their lifetimes, which would smooth peaks and dips, are left out.", "A reflectance is a flat surface's at normal incidence, and the colour is that of its mirror reflection in daylight. They and ε are means over polarisations. The film is free-standing and has that mean ε, and the sunlight is AM1.5G. The sphere is far smaller than the wavelength, and a value for a range is a mean over photon energy.", "Correlation, which makes the electrons of a narrow d band heavier, is left out, so the real plasma energies are probably lower.", "The lowest plasmon is taken as the first energy at which ε₁ rises through zero with an ε₂ under 2, or under 5 if that zero is sharp. The strongest peak of energy loss can lie far higher. Over 8 eV ε₁ often grazes zero, so the plasmon can be many eV wide, and another zero could have counted. Its energy hasn't been tested against measurement."], "values": {"unscreened_plasma_energy_of_free_electrons_eV": 1.89, "least_unscreened_plasma_energy_over_polarisations_eV": 1.15, "polarisation_of_plasmon_and_onset": "along b", "lowest_plasmon_eV": 9.66, "interband_onset_eV": null, "reflectance_percent": {"450 nm": 29, "550 nm": 29, "633 nm": 24, "650 nm": 23}, "permittivity_at_633_nm": {"ε1": 7.3, "ε2": 3.2}, "interband_ε2": {"0.5 eV": 11, "0.75 eV": 13, "1 eV": 8.0, "1.25 eV": 6.0, "1.5 eV": 3.8, "2 eV": 3.2, "3 eV": 6.7, "5 eV": 7.9}, "colour_CIELAB": {"L*": 60, "a*": -4, "b*": -2, "C*": 4}, "sunlight_absorbed_by_an_opaque_piece_percent": 70, "daylight_through_a_10_nm_film_percent": 57, "width_of_hyperbolic_range_eV": 0.0, "absorption_of_a_small_sphere_in_water_um2_per_um3": {"400 to 700 nm": 8.7, "700 to 1350 nm": 8.6}, "mean_interband_ε2_from_800_to_2500_nm": 8.8}, "structure": {"cell": {"a": 7.125, "b": 10.056, "c": 5.131}, "sites": [["Bi", "4c", 0.2422, 0.25, 0.2229], ["Rh", "8d", 0.0789, 0.559, 0.2505], ["O", "4c", 0.379, 0.25, 0.605], ["O", "8d", 0.0212, 0.1175, 0.4033], ["O", "8d", 0.1679, 0.0487, 0.9327]], "relaxed_in": "r²SCAN", "starting_structure": "a guess, made by putting other elements into another crystal's structure, and relaxing or resizing it with learned potentials"}, "ground_state": {"method": "r²SCAN", "program": "dft", "energy_above_hull_meV_per_atom": 0, "magnetic_order": "none"}, "notes_on_the_results": {"notes": ["The free electrons' plasma energy is 1.89 eV (1.7 along a, 2.5 along b and 1.1 along c). The plasmon is given for light polarised along b, where the crystal conducts best. That polarisation's ε₁ first rises through zero at 1.31 eV, but with an ε₂ of 3.2 that is too damped to count as a plasmon. With such a loss a zero counts only if its width is under a fifth of its energy, and this one's width is 0.42 eV. The lowest zero that is sharp, or has little loss, is the plasmon at 9.66 eV.", "Up to 8 eV, the mean ε₂ of the transitions between bands has local peaks of 15 at 0.6 eV and 9.4 at 5.7 eV. For light polarised along b, the ε₂ of the transitions between bands is already over 1 at 0.3 eV, the lowest energy that is looked at, so no onset is given. A clear window, in which it stays under 1 just above the plasmon, is looked for only where the plasmon lies under 5 eV.", "At 633 nm, depending on the polarisation, it reflects 25% along a, 20% along b and 26% along c, a contrast of 6 points.", "Between 0.5 and 5 eV, a small sphere of it in water absorbs with its most prominent peak at 1.27 eV, where its cross-section for each volume is 13 μm² per μm³ and ε is −0.54 + 4.0i for the polarisation that absorbs most. By 5 eV that cross-section has risen further, to 28. The sphere's plasmon needs ε₁ near −3.5 and a small ε₂.", "From 0.39 eV to 1.31 eV, ε₁ is negative for one polarisation and positive for another, and that is the widest of several such stretches. But to count as hyperbolic it has to be larger in size than ε₂ in both, and no such range is 0.05 eV wide. Within that stretch it comes nearest at 0.46 eV, where ε is 6.2 + 12i along a, −14 + 16i along b and 8.1 + 8.7i along c.", "The remaining notes are on the crystal's structure and ground state.", "The ground state's Fermi level lies about 0.4 eV below a gap of about 0.9 eV, with 4 holes between them for every 32 atoms."]}, "run_times": {"this_property": ["r²SCAN single point with independent-particle optics (32 atoms, 180 k-points, 90-point k-mesh for the optics, 318 bands, k·p interpolation between the k-points): 2.0 min on 16 vCPUs (Intel Xeon)."]}}